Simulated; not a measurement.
{"formula": "TlCuInF6", "space_group": "Imma", "property": "Bader charges", "method": {"name": "r²SCAN+U (U = 3 eV on Cu), with Bader's analysis of the density", "program": "our DFT code", "known_error": "In our tests on over 100 crystals, our DFT code's and VASP's mean charges of an element differed by 0.01 e in the median, and by about 0.3 e at most, in perchlorates, where our DFT code's match a calculation with all the electrons."}, "notes": ["A Bader charge is not an oxidation state: in a salt it's usually smaller, and in an alloy it also counts how the atoms share the space.", "Our own script averages the atoms' charges, and gives any maximum of the density on a bond between two like atoms of a non-metal or metalloid to those atoms.", "The values leave out spin–orbit coupling.", "The remaining notes are on the crystal's structure and ground state.", "In our tests on five chlorides and bromides, the gap in r²SCAN with a U was up to 1.5 eV too narrow. We have tested no fluoride, whose gap may be several eV too narrow.", "r²SCAN+U can choose the wrong magnetic order, or give one to a crystal that really has none.", "Where Cu is beyond divalent, the gap and the moments can be false: r²SCAN with a U gave both to LaCuO₃, whose films are paramagnetic metals (Wang et al., arXiv:2504.07369, 2025)."], "structure": {"cell": {"a": 7.165, "b": 7.788, "c": 11.071}, "sites": [["Tl", "4e", 0, 0.25, 0.5366], ["Cu", "4c", 0.25, 0.25, 0.25], ["In", "4a", 0, 0, 0], ["F", "4e", 0, 0.25, 0.2955], ["F", "4e", 0, 0.25, 0.9278], ["F", "16j", 0.2165, 0.0673, 0.1142]], "relaxed_in": "r²SCAN+U (U = 3 eV on Cu)", "starting_structure": "a calculated one from the Alexandria database"}, "values": {"mean_charges_e": {"Tl": 0.91, "Cu": 1.48, "In": 2.2, "F": -0.76}, "mean_basin_volumes_Å3": {"Tl": 32.6, "Cu": 8.7, "In": 11.2, "F": 15.1}}, "ground_state": {"method": "r²SCAN+U", "program": "our DFT code", "energy_above_hull_meV_per_atom": 29, "magnetic_order": "antiferromagnetic"}, "notes_on_the_results": {"notes": ["The basins leave out 7% of the cell, where the density is under 0.001 electrons per bohr³."]}, "run_times": {"this_property": ["Our DFT code, r²SCAN+U single point with Bader charges (18 atoms, 128 k-points, spin-polarised): 49 s on 16 vCPUs (Intel Xeon)."]}}